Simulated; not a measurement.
{"step": "the N vacancy + H₂ → 2 H on its cations, in a cell of charge +1", "site": "a vacancy of N", "place": "1.5 Å into the amorphous Si₃N₄ from interface 1, the metal face, (0001), of Al₀.₂₅Ga₀.₇₅N under Si₃N₄", "stack": "Si₃N₄ on the polar faces of Al₀.₂₅Ga₀.₇₅N", "series": ["the reactions of one N vacancy (at N240, a vacancy of N) in a stack of Si₃N₄ on the polar faces of Al₀.₂₅Ga₀.₇₅N, by the reagent", "the step the N vacancy + H₂ → 2 H on its cations, in a cell of charge +1, at the N vacancy of amorphous Si₃N₄ in a stack of Si₃N₄ on the polar faces of Al₀.₂₅Ga₀.₇₅N, by its depth at interface 1, the metal face, (0001), of Al₀.₂₅Ga₀.₇₅N under Si₃N₄", "the N vacancy + H₂ → 2 H on its cations, in a cell of charge +1, at the vacancy that N240 leaves in a stack of Si₃N₄ on the polar faces of Al₀.₂₅Ga₀.₇₅N, and in stacks of the same bonding, by the channel's share of Al"], "model": "The clean cell has 292 atoms and is 11.5 × 11.5 Å in the plane. It repeats 12 Å of Al₀.₂₅Ga₀.₇₅N and 11 Å of amorphous Si₃N₄, with no vacuum. In the plane the Al₀.₂₅Ga₀.₇₅N has r²SCAN's lattice constant of GaN (a = 3.184 Å). About a quarter of each plane's cations are Al, at random, but its band edges are an ordered alloy's. The film is one small network of about 3.0 g/cm³, which stands in for the glass. 10% of its atoms are H, which its band edges and permittivity leave out. Interface 1 has ten Ga–N and three Al–N bonds to the film. Interface 2 has seven N–Si bonds to the film, with three threefold N atoms left unbonded to it. Both faces' bonding was chosen by counting electrons, to fill every bond and to offset the crystal's polarisation. In r²SCAN the highest filled level, which lies mostly on N in the film, is 0.5 eV over the channel's valence edge. The cell has one twofold N atom, five fourfold N atoms and one fivefold Si atom. The cell has the bonds of a model of Si₃N₄ on the polar faces of GaN. That is one of 48 networks that were annealed by switching bonds under a model of springs, with 21 H atoms on chosen sorts of site. The learned potential PET-MAD relaxed the lowest, and r²SCAN chose among eight for a low energy, a clean gap, a small field in the channel and a usual density. The cell was aged until 47 anneals and pushes with PET-MAD proposed nothing that r²SCAN put 0.01 eV lower. r²SCAN then relaxed its atoms and its period. A real interface has many local structures, and this is only one.", "method": "Plane-wave PAW DFT in our DFT code, with waves that fade out about a cutoff of 510 eV and end at 561, the one k-point (¼, ¼, ¼) and 0.01 eV of Gaussian smearing. A model of springs sketched routes for this step, with its possible partners and the sides from which they meet. PET-MAD and another learned potential followed those, and proposed 3 routes. The meta-GGA r²SCAN took a single point at each one's top, and relaxed the ends of each, with all atoms free in a fixed lattice. It ran a climbing-image nudged elastic band of five inner images on 1 of them. The screened hybrid HSE06 then relaxed that route's ends and band again. The values in the double range-separated hybrid HISS are single points on HSE06's structures. A charge's periodic images are removed by this study's own solution of Komsa and Pasquarello's model for layered dielectrics. A band edge is the bulk's in the same functional, lined up by the potential in its layer. Every functional's start, top and end were solved with a search for lower electronic states. This is one step at one site of one model, and another mechanism can be lower. The energies have no vibrations, tunnelling or temperature.", "known_errors": "Against 10 measured activation energies of H₂'s reaction with dangling bonds and of the H's loss, with zero-point terms, HSE06 was 0.35 eV off on average (16% of their size). That missed our marks, but beat predicting no change between like cases. The others' mean misses were: HISS 0.36 eV (17%), r²SCAN 0.39 eV (18%). At the Si and Ge of a channel, its barriers counted from H₂ in the gas were on average 0.33 eV too low (21%), and its energies to free an H atom 0.48 eV too high (18%). Some of the measured barriers count from H₂ dissolved in the oxide, which could move that first error by 0.1 eV (6%) either way. Those are all in Si, SiGe, SiC or SiO₂, and no other material's, passivant's or step's energy was checked. In 162 cases drawn at random, a wider search from another seed found a top over 0.1 eV lower in r²SCAN for 11, by up to 1.05 eV (65% of its barrier). In 124 cases, VASP's r²SCAN barrier on the same structures differed by 0.01 eV on average (0.9%).", "notes": ["In HSE06 and r²SCAN the step between the relaxed ends differs from its name, as Si218–Si229 also breaks and Si229–H294 also forms."], "conventions": "The reaction energy is the end's less the start's. Each is this route's own local minimum, with the reactants or the products side by side, and their lowest form can lie well under it. Atoms keep their numbers in the clean stack, but for added ones and the site's own H, which follow those, and z runs across the layers. Each near atom is given in one periodic image, so a bond may cross the cell's edge. An IAO charge is an atom's charge in our DFT code's intrinsic atomic orbitals. This thin cell's gap is wider than the bulk's, so it can hold a carrier on atoms that it would leave in a thick layer.", "bonds_in_HSE06": {"broken": ["Si218–Si229", "H293–H294"], "formed": ["Ga142–H294", "Si218–H293", "Si229–H293", "Si229–H294"]}, "barrier_eV": {"HSE06": 0.67, "HISS": 0.74, "r²SCAN": 0.54}, "reverse_barrier_eV": {"HSE06": 1.01, "HISS": 1.09, "r²SCAN": 1.0}, "reaction_energy_eV": {"HSE06": -0.35, "HISS": -0.34, "r²SCAN": -0.46}, "agreement_of_the_functionals": {"spread_of_the_barrier": "0.20 eV, or 30% of HSE06's barrier", "all_give_the_reaction_energy_one_sign": true}, "paths": {"HSE06": {"distance_along_it_angstrom": [0.0, 0.12, 0.91, 1.14, 1.95, 2.69, 3.4], "uncorrected_energy_eV": [0.0, 0.0, 0.1, 0.17, 0.66, -0.06, -0.36], "lengths_angstrom": {"Ga142–H294": [2.18, 2.14, 2.02, 1.98, 1.66, 1.61, 1.81], "Si218–Si229": [2.42, 2.42, 2.43, 2.44, 2.67, 2.92, 2.93], "Si218–H293": [3.22, 3.19, 2.62, 2.49, 2.05, 1.7, 1.61], "Si229–H293": [2.26, 2.27, 2.11, 2.08, 1.64, 1.51, 1.61], "Si229–H294": [2.36, 2.33, 2.3, 2.27, 2.21, 2.05, 1.66], "H293–H294": [0.77, 0.77, 0.77, 0.77, 1.03, 1.75, 2.0]}}, "r²SCAN": {"distance_along_it_angstrom": [0.0, 0.52, 0.94, 1.48, 1.93, 2.61, 3.34], "uncorrected_energy_eV": [0.0, 0.04, 0.11, 0.33, 0.53, -0.11, -0.47], "lengths_angstrom": {"Ga142–H294": [2.17, 2.1, 2.0, 1.8, 1.65, 1.6, 1.78], "Si218–Si229": [2.42, 2.42, 2.43, 2.5, 2.67, 2.91, 2.94], "Si218–H293": [3.25, 2.85, 2.59, 2.28, 2.06, 1.71, 1.61], "Si229–H293": [2.28, 2.15, 2.08, 1.85, 1.63, 1.51, 1.6], "Si229–H294": [2.38, 2.34, 2.3, 2.26, 2.21, 2.07, 1.68], "H293–H294": [0.77, 0.77, 0.77, 0.81, 1.04, 1.69, 2.0]}}}, "hydrogen's_vibrations_in_r²SCAN": {"moving_atoms_with_all_others_held": ["H293", "H294"], "harmonic_modes_per_cm": {"start": [328, 338, 532, 782, 896, 3950], "top": ["266i", 449, 883, 959, 1634, 1760], "end": [687, 756, 978, 1158, 1491, 2006]}, "zero_point_energy_to_add_eV": {"barrier": {"H": -0.071, "D": -0.05}, "reverse_barrier": {"H": -0.086, "D": -0.061}, "reaction_energy": {"H": 0.015, "D": 0.011}}}, "rates": {"about": "Estimates as (kT/h) exp(−barrier/kT), with any zero-point term above, and with no entropy or tunnelling. They are for atoms that already lie as at that end, so the supply of a reactant isn't in them. A barrier under 0.15 eV has none, nor has a path with no top between its ends, or an end that is held or that lies over a dip. The isotope ratio is from the harmonic partition functions of the modes above. An error of 0.1 eV is a factor of 18 at 125 °C, and of 6 at 400 °C.", "forward at 125 °C": {"log10_per_second": {"HSE06": 5.3, "HISS": 4.5, "r²SCAN": 7.0}, "spread_in_decades": 2.5, "rate_over_that_with_D_for_every_moving_H": 2.7}, "forward at 400 °C": {"log10_per_second": {"HSE06": 8.7, "HISS": 8.1, "r²SCAN": 9.6}, "spread_in_decades": 1.5, "rate_over_that_with_D_for_every_moving_H": 2.2}, "reverse at 125 °C": {"log10_per_second": {"HSE06": 1.2, "HISS": 0.2, "r²SCAN": 1.3}, "spread_in_decades": 1.1, "rate_over_that_with_D_for_every_moving_H": 2.1}, "reverse at 400 °C": {"log10_per_second": {"HSE06": 6.2, "HISS": 5.6, "r²SCAN": 6.3}, "spread_in_decades": 0.7, "rate_over_that_with_D_for_every_moving_H": 1.7}}, "electrons_in_HSE06": {"gap of Al₀.₂₅Ga₀.₇₅N, eV": 3.72, "start": {"iao_charges": {"H293": 0.03, "H294": 0.1, "Si229": 0.99, "Si218": 1.16, "Ga142": 0.88}, "localised orbitals over the valence edge of Al₀.₂₅Ga₀.₇₅N": [{"eV": 4.75, "spin": "both", "filling": 0.0, "largest_shares": {"Si229": 0.12, "Si218": 0.08, "Si194": 0.04, "H154": 0.03}}]}, "top": {"iao_charges": {"H293": 0.05, "H294": -0.12, "Si229": 1.14, "Si218": 1.29, "Ga142": 0.78}, "localised orbitals over the valence edge of Al₀.₂₅Ga₀.₇₅N": [{"eV": 4.05, "spin": "both", "filling": 0.0, "largest_shares": {"Si218": 0.1, "H293": 0.08, "H294": 0.07, "Ga142": 0.06}}]}, "end": {"iao_charges": {"H293": -0.2, "H294": -0.2, "Si229": 1.3, "Si218": 1.4, "Ga142": 0.84}, "localised orbitals over the valence edge of Al₀.₂₅Ga₀.₇₅N": [{"eV": 3.84, "spin": "both", "filling": 0.0, "largest_shares": {"Si229": 0.14, "H294": 0.13, "Ga142": 0.11, "H293": 0.08}}]}}, "ends_in_HSE06": {"start": [{"atom": "H293", "bonds_angstrom": {"H294": 0.77}}, {"atom": "H294", "bonds_angstrom": {"H293": 0.77}}, {"atom": "Si229", "bonds_angstrom": {"N291": 1.734, "N285": 1.759, "N242": 1.787, "Si218": 2.421}, "bond_angles_degrees": [89.2, 90.3, 94.6, 100.1, 127.2, 140.6]}, {"atom": "Si218", "bonds_angstrom": {"N276": 1.735, "N269": 1.737, "N153": 1.883, "Si229": 2.421}, "bond_angles_degrees": [93.4, 106.4, 109.0, 110.9, 114.5, 121.9]}, {"atom": "Ga142", "bonds_angstrom": {"N121": 1.884, "N135": 1.9, "N126": 1.902}, "bond_angles_degrees": [115.6, 119.7, 120.2]}], "end": [{"atom": "H293", "bonds_angstrom": {"Si229": 1.605, "Si218": 1.608}, "bond_angles_degrees": [131.9]}, {"atom": "H294", "bonds_angstrom": {"Si229": 1.661, "Ga142": 1.813}, "bond_angles_degrees": [168.3]}, {"atom": "Si229", "bonds_angstrom": {"H293": 1.605, "H294": 1.661, "N291": 1.706, "N242": 1.753, "N285": 1.814}}, {"atom": "Si218", "bonds_angstrom": {"H293": 1.608, "N269": 1.69, "N276": 1.692, "N153": 1.825}, "bond_angles_degrees": [84.5, 101.7, 106.0, 111.6, 117.5, 125.0]}, {"atom": "Ga142", "bonds_angstrom": {"H294": 1.813, "N121": 1.916, "N135": 1.925, "N126": 1.954}, "bond_angles_degrees": [101.8, 105.6, 109.1, 110.6, 113.6, 115.0]}]}, "near_atoms_in_HSE06_angstrom": {"start": {"H294": [-0.38, 0.77, 0.07], "H293": [-0.58, 0.03, 0.12], "Ga142": [-0.03, -0.12, -1.88], "Si229": [0.34, -0.01, 2.18], "N121": [0.39, 1.69, -2.22], "H159": [-0.92, 2.61, 0.02], "N242": [-1.43, 0.11, 2.43], "N135": [-1.86, -0.59, -2.07], "N291": [0.44, 1.72, 2.2], "N126": [1.32, -1.45, -2.06], "Si218": [1.58, -1.95, 1.44], "N276": [0.54, -2.95, 0.47], "H160": [2.19, 2.12, 0.1], "H156": [-2.95, 0.56, 1.16], "Al136": [-0.93, 2.9, -1.55], "N153": [3.17, -1.55, 0.52], "H154": [3.46, -0.63, 0.89], "Si194": [-1.23, 1.79, 2.93], "Si211": [-1.05, -3.44, 1.02], "N285": [0.57, -0.35, 3.89], "Si203": [1.85, 2.27, 3.01], "Si197": [-1.12, -0.21, 4.11], "N269": [2.04, -2.4, 3.05], "Al106": [0.43, 1.67, -4.11], "Ga120": [-1.84, -0.65, -4.08], "Ga111": [1.34, -1.47, -4.09], "N97": [-0.01, -0.13, -4.61], "Si205": [1.79, -1.26, 4.5], "Si200": [4.65, -2.69, 0.95], "Si213": [3.64, -2.46, 3.71]}, "top, those over 0.1 Å from the start": {"H294": [0.0, 0.0, 0.0], "H293": [0.6, -0.5, 0.68], "Ga142": [-0.03, -0.11, -1.66], "Si218": [1.65, -2.1, 1.41]}, "end, those over 0.1 Å from the start": {"H294": [-0.14, 0.01, 0.27], "H293": [1.39, -0.65, 1.37], "Ga142": [-0.03, -0.11, -1.54], "Si229": [0.09, 0.14, 1.9], "N242": [-1.59, 0.22, 2.38], "N291": [0.35, 1.8, 2.21], "Si218": [1.77, -2.21, 1.38], "N153": [3.27, -1.67, 0.49], "H154": [3.49, -0.74, 0.89], "Si194": [-1.3, 1.86, 2.97], "N285": [0.47, -0.48, 3.57], "Si197": [-1.15, -0.22, 4.01], "Si205": [1.72, -1.25, 4.35]}}, "run_times": ["r²SCAN relaxation in our DFT code (292 atoms): 58 s on 16 vCPUs (AMD EPYC).", "r²SCAN single point with a search for lower states in our DFT code, 4 runs (292 to 293 atoms): 123 to 281 s each on 16 vCPUs (AMD EPYC, Intel Xeon).", "sketches of the reaction's routes from a model of springs: 5 s on 2 vCPUs (AMD EPYC).", "searches for saddles and their ends with a learned potential, and not DFT (293 atoms): 42 s on one shared H100.", "r²SCAN single point in our DFT code, 3 runs (293 atoms): 44 to 66 s each on 16 vCPUs (AMD EPYC, Intel Xeon).", "r²SCAN relaxation of a reaction's end in our DFT code, 6 runs (293 atoms): 90 to 455 s each on 16 vCPUs (AMD EPYC, Intel Xeon).", "search of the reaction's routes with the learned potential PET-MAD (293 atoms): 1,288 s on 16 vCPUs (Intel Xeon).", "r²SCAN elastic band in our DFT code (293 atoms): 999 s on 16 vCPUs (AMD EPYC).", "HSE06 relaxation in our DFT code (292 atoms): 342 s on 16 vCPUs (AMD EPYC).", "HSE06 single point with a search for lower states in our DFT code (292 atoms): 37 s on one H200.", "HSE06 relaxation of a reaction's end in our DFT code (293 atoms): 668 s on 16 vCPUs (Intel Xeon).", "HSE06 relaxation of a reaction's end in our DFT code (293 atoms): 17 s on one H100.", "HSE06 elastic band in our DFT code (293 atoms): 4,710 s on 32 vCPUs (Intel Xeon).", "HSE06 single point with a search for lower states in our DFT code, 3 runs (293 atoms): 567 to 1,833 s each on 32 vCPUs (AMD EPYC, Intel Xeon).", "HISS single point with a search for lower states in our DFT code, 3 runs (293 atoms): 612 to 1,272 s each on 32 vCPUs (AMD EPYC, AMD EPYC 9755).", "HISS single point with a search for lower states in our DFT code (292 atoms): 59 s on one H200.", "r²SCAN displacements of hydrogen in our DFT code, 3 runs (293 atoms): 268 to 674 s each on 16 vCPUs (AMD EPYC, Intel Xeon)."]}